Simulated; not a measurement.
{"formula": "NaMgFe(SO4)3", "space_group": "R-3", "property": "magnetic ground state among collinear orders", "method": {"name": "r²SCAN+U (U = 2.5 eV on Fe)", "program": "dft", "known_error": "On oxides and halides with a U in our tests, it told rightly whether a magnet has a net moment or is an antiferromagnet in 158 of 184, missed measured ordered moments by 0.3 μB on average, and gave an order to 10 of 11 that really have none. Its competing phases and elements may have used any of our builds. Put on one zero, their energies agreed within 0.13 meV per atom in nine of ten, but about one magnetic run in fifty ended in another state."}, "notes": ["The moments are spins alone, and a site's is that within a sphere whose radius is about 0.4 of its atom's shortest bond.", "A label such as O3 counts that element's sites, in the structure's order.", "In our tests on oxides, the gap in r²SCAN with a U missed measured ones by 0.5 eV on average, and was about as often too wide as too narrow."], "caution": "Some of these results are doubtful; see the notes after them.", "structure": {"cell": {"a": 8.557, "c": 21.843}, "sites": [["Na", "3a", 0, 0, 0], ["Na", "3b", 0, 0, 0.5], ["Mg", "6c", 0, 0, 0.1456], ["Fe", "6c", 0, 0, 0.3524], ["S", "18f", -0.0012, 0.2934, 0.7498], ["O", "18f", 0.0194, 0.8109, 0.1955], ["O", "18f", 0.0262, 0.83, 0.9164], ["O", "18f", 0.015, 0.1869, 0.4136], ["O", "18f", 0.0037, 0.1993, 0.6933]], "relaxed_in": "r²SCAN+U (U = 2.5 eV on Fe)", "starting_structure": "a calculated one from the Materials Project"}, "values": {"magnetic_order": "antiferromagnetic", "kind_of_order_is_decided_in_this_method": true, "net_moment_μB_per_formula_unit": 0.0, "site_moments_μB": {"Fe": [4.05, -4.05], "O3": [0.05, -0.05], "O4": [0.07, -0.07]}, "list_of_orders": [{"order": "the ground state's order (spins opposed in all of the Fe–Fe pairs at 5.01 Å and all at 6.45 Å)", "energy_meV_per_magnetic_atom": -3.2}, {"order": "spins opposed in all of the Fe–Fe pairs at 5.01 Å and none at 6.45 Å", "energy_meV_per_magnetic_atom": -3.2}, {"order": "spins opposed in 2/3 of the Fe–Fe pairs at 5.01 Å and none at 6.45 Å", "energy_meV_per_magnetic_atom": -2.1}, {"order": "spins opposed in 2/3 of the Fe–Fe pairs at 5.01 Å and all at 6.45 Å", "energy_meV_per_magnetic_atom": -2.1}, {"order": "parallel spins", "energy_meV_per_magnetic_atom": 0}]}, "ground_state": {"method": "r²SCAN+U", "program": "dft", "energy_above_hull_meV_per_atom": 0}, "notes_on_the_results": {"notes": ["By their coarse meshes of k-points, the list's energies can be several meV off.", "Spins are opposed in all of the Fe–Fe pairs at 5.01 Å and in all at 6.45 Å. The spins form alternating (012) layers, 2.5 to 3.6 Å apart.", "This is the lowest state found from nine collinear starts. The list's distances and energies, per Fe, are from rougher runs with fewer k-points, on the structure relaxed from parallel spins. With the full k-points, and relaxed only where that promised a gain, this state lies 3.2 meV per Fe below parallel spins. Relaxing this order promised next to no gain, so its structure is the one to which the parallel start relaxed. The list leaves out further states, from −1.1 up."]}}